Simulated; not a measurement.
{"formula": "Bi2FeGaO6", "space_group": "Cm", "property": "magnetic ground state among collinear orders", "method": {"name": "r²SCAN+U (U = 2.5 eV on Fe)", "program": "dft", "known_error": "On oxides and halides with a U in our tests, it told rightly whether a magnet has a net moment or is an antiferromagnet in 158 of 184, missed measured ordered moments by 0.3 μB on average, and gave an order to 10 of 11 that really have none. Its competing phases and elements may have used one too. Put on one zero, their energies agreed within 0.13 meV per atom in nine of ten, but about one magnetic run in fifty ended in another state."}, "notes": ["The moments are spins alone, and a site's is that within a sphere whose radius is about 0.4 of its atom's shortest bond.", "A label such as O1 counts that element's sites, in the structure's order.", "The values with spin–orbit coupling rest on a further run, with no atom moved and the spins started along c. All the others leave it out.", "In our tests on oxides, the gap in r²SCAN with a U missed measured ones by 0.5 eV on average, and was about as often too wide as too narrow.", "With spin–orbit coupling a gap in r²SCAN+U is usually too narrow, so it needn't be nearer the real one than the gap without."], "caution": "Some of these results are doubtful; see the notes after them.", "structure": {"cell": {"a": 9.554, "b": 7.333, "c": 3.809, "beta": 93.58}, "sites": [["Bi", "4b", 0, 0.2497, 0], ["Fe", "2a", 0.285, 0, 0.4309], ["Ga", "2a", 0.7839, 0, 0.4304], ["O", "2a", 0.092, 0, 0.3791], ["O", "2a", 0.3503, 0, 0.9337], ["O", "2a", 0.5923, 0, 0.3797], ["O", "2a", 0.8481, 0, 0.93], ["O", "4b", 0.3571, 0.2542, 0.4254]], "relaxed_in": "r²SCAN+U (U = 2.5 eV on Fe)", "starting_structure": "a calculated one from the Alexandria database"}, "values": {"magnetic_order": "antiferromagnetic", "kind_of_order_is_decided_in_this_method": true, "net_moment_μB_per_formula_unit": 0.0, "site_moments_μB": {"Fe": [3.76, -3.76], "O1": [0.21, -0.21], "O5": [0.08, -0.08]}, "with_spin_orbit": {"sizes_of_spin_moments_μB": {"Fe": 3.76, "O": {"from": 0.0, "to": 0.21}}}, "without_it_on_the_same_k_points": {"sizes_of_spin_moments_μB": {"Fe": 3.77, "O": {"from": 0.0, "to": 0.21}}}, "list_of_orders": [{"order": "the ground state's order (spins opposed in all of the Fe–Fe pairs at 3.81 Å and all at 6.03 Å)", "energy_meV_per_magnetic_atom": -76}, {"order": "spins opposed in all of the Fe–Fe pairs at 3.81 Å and half at 6.03 Å", "energy_meV_per_magnetic_atom": -73}, {"order": "spins opposed in all of the Fe–Fe pairs at 3.81 Å and none at 6.03 Å", "energy_meV_per_magnetic_atom": -71}, {"order": "spins opposed in half of the Fe–Fe pairs at 3.81 Å and half at 6.03 Å", "energy_meV_per_magnetic_atom": -39}, {"order": "parallel spins", "energy_meV_per_magnetic_atom": 0}]}, "ground_state": {"method": "r²SCAN+U", "program": "dft", "energy_above_hull_meV_per_atom": 21}, "notes_on_the_results": {"notes": ["By their coarse meshes of k-points, the list's energies can be several meV off.", "Spins are opposed in all of the Fe–Fe pairs at 3.81 Å. The pairs that O bridges at over 140° are Fe–O–Fe at 3.81 Å (144°), all opposed.", "This is the lowest state found from eight collinear starts. The list's distances and energies, per Fe, are from rougher runs with fewer k-points, on the structure relaxed from parallel spins. With the two compared states relaxed and with the full k-points, this state lies 80 meV per Fe below parallel spins. The list leaves out further states, from −6.8 up."]}}